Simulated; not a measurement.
{"formula": "Sc3Pd2Au3", "space_group": "P-62m", "property": "Mössbauer parameters", "of": {"nucleus": "197Au"}, "method": {"name": "r²SCAN", "program": "dft", "known_error": "Those of linear gold(I) were 11 to 38% too small, and those of square-planar gold(III) up to 1.9 mm/s off, most of all where the measured one is near zero."}, "notes": ["Spin–orbit coupling is left out, which can move the gradients at and beside Au. In our tests it moved some heavy elements' by next to nothing, and Bi's in Bi₂Se₃ by over half.", "The line was fitted to shifts from −1.47 to +2.45 mm/s, so one outside that range may be further off."], "structure": {"cell": {"a": 7.169, "c": 3.297}, "sites": [["Sc", "3f", 0.4012, 0, 0], ["Pd", "2d", "1/3", "2/3", 0.5], ["Au", "3g", 0.7676, 0, 0.5]], "relaxed_in": "r²SCAN", "starting_structure": "a calculated one from the Alexandria database"}, "values": {"sites": {"Au": {"isomer_shift_mm_per_s": null, "quadrupole_splitting_mm_per_s": 3.37, "Vzz_1e21_V_per_m2": 31.8, "asymmetry": 0.05, "Vzz_axis": "along c"}}}, "ground_state": {"method": "r²SCAN", "program": "dft", "energy_above_hull_meV_per_atom": 39, "magnetic_order": "none"}, "notes_on_the_results": {"notes": ["The parameters are for atoms at rest. Velocities are for the γ ray of 77.3 keV. The splitting has the sign of eQVzz, for the ground level's tabulated quadrupole moment Q of +547 mb (Stone, IAEA, INDC(NDS)-0833, 2021).", "At Au the isomer shift comes out as +4.22 mm/s.", "By Löwdin's projections in the DFT code, Au's d orbitals hold 9.66 electrons, and dxy + dx²−y² − (dxz + dyz)/2 − dz² is −0.05, with z along the axis of Vzz. These counts move charge from anions to cations, so they compare only between sites with like neighbours, and to about 0.03 electron. A positive imbalance makes Vzz more positive, but uneven p orbitals, which aren't counted, often outweigh it.", "The isomer shift is against a source in Pt, from the density at the nucleus by a straight line that is fitted to the measured shifts of 12 sites. It misses those by nearly a fifth of their range, so the shift isn't given as a value."]}, "run_times": {"this_property": ["r²SCAN single point with electric field gradients (8 atoms, 3,600 k-points): 2.5 min on 4 vCPUs (Intel Xeon).", "r²SCAN single point with electric field gradients on a coarser k-mesh as a check (8 atoms, 1,539 k-points): 80 s on 4 vCPUs (Intel Xeon).", "r²SCAN single point (8 atoms, 735 k-points): 31 s on 4 vCPUs (AMD EPYC).", "Together these used 17 vCPU-minutes."]}}